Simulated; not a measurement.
{"subject": "A step of wet etching: the Si–Si bond of Si(SiH₃)₂(OH)–SiH₃, attacked in water by HCl, with 3 further water molecules", "context": "The cluster is a free molecule that stands for one site of silicon, with no lattice to hold it. The etchant is met in hydrochloric acid and the SC-2 clean. Clusters and etchants are crossed systematically, so this needn't be a workable etch, and one step's rate isn't a film's etch rate.", "cluster_smiles": "O[Si:1]([SiH3])([SiH3])[SiH3:2]", "etchant_smiles": "[ClH:3]", "numbered_atoms": "1 is the centre, 2 leaves it, and 3 or an atom like it attacks. Protons on N, O, S and halogens are free to move, so the names are of the starting forms.", "total_charge": 0, "method": {"search": "A learned potential (OrbMol-v2), with a correction for the solvent that we fitted to DFT, searched at random for the complexes, intermediates and saddles, with protons passing directly or by way of the other molecules. It kept only paths on which the named etchant breaks the named bond, though a water may bind the centre too, and which leave the cluster's other bonds whole. So an attack by another of the molecules, on another bond or on a capping group may be faster. Most of that search ran on a quicker network that we taught to copy the potential, which then refined the lowest. All structures are closed shells, so no path by way of radicals, or of the solid's own electrons and holes, was searched.", "structures_and_vibrations": "B3LYP-D4 in PySCF, in a C-PCM continuum of water with SMD's radii (but at least 2 Å for metals), then converged the lowest candidates, followed each saddle downhill to both its ends by relaxations in short steps, and gave the vibrations, by differences of its forces. Its basis is def2-SVP on H to F, and def2-TZVP on heavier atoms without the main groups' f functions, with diffuse functions on N, chalcogens and halogens. Every structure, vibration and energy here is from DFT or beyond. ", "energies": "Final energies are single points by PySCF, in the def2-TZVPD basis with density fitting, in SMD's continuum of water at 25 °C, with SMD18's radii for Br and I and at least 2 Å for each metal. Elements past Kr have def2's scalar-relativistic core potentials, and there is no other relativity, no spin–orbit coupling and no counterpoise correction. The second continuum is C-PCM, with 1.2 times the van der Waals radii (1.32 Å for H, and at least 2.4 Å for metals) and no surface tensions. The values in a vacuum are on the same structures. There most ions with two or more negative charges don't bind their last electrons, which only the basis holds in. CCSD(T) is a composite estimate of its basis limit in a vacuum, with ωB97M-V's solvation energy added: Hartree–Fock in quadruple zeta, MP2's correlation extrapolated from triple and quadruple zeta (both by PySCF), and Psi4's DLPNO-CCSD(T) less its local MP2 in triple zeta, with its normal cut-offs, but for a tight one on pairs and looser ones on triples. The bases are jun-cc-pV(n+d)Z for H, B to F and Al to Cl, cc-pwCVnZ for the d block, and aug-cc-pwCVnZ less its highest diffuse shell for the heavier p block, with core potentials from Cu on. The d block's outer cores and the heavier p block's d shells are correlated, and other cores are frozen. On 14 small reactions of ours, the local approximation was 0.014 eV (0.6% of their mean size) from canonical CCSD(T) on average, and at most 0.04 eV (3%), and bound every complex a little too weakly.", "charges_and_bond_orders": "Charges, Wiberg's bond orders (both in intrinsic atomic orbitals) and frontier levels are ωB97M-V's in SMD. Atoms are numbered by their lines in that point's own structure, and angles are in degrees.", "free_energies": "A free energy adds to each method's energy the zero-point and thermal terms of a rigid rotor and harmonic oscillator, with Grimme's free-rotor entropy for soft modes, at 1 mol/L. Each state is the lowest arrangement that was found for it, with no symmetry number or entropy of conformers, so values are for one bond. Changes of conformer and of hydrogen bonds, the moves of protons away from an intermediate's centre or within the reactants' and products' complexes, and a metal's uptake of water are all taken to be fast.", "barriers_and_rates": "The barrier is the largest rise in free energy along the path, from the separate reactants, their complex, or any intermediate that is reached before that rise's top. B3LYP-D4, with estimated thermal terms, judges which minima off the path are so reached. But where such a minimum seemed deep enough to raise the barrier, and its way in lay within about 30 kJ/mol of that top, ωB97M-V at 25 °C settles it for all methods. Every method's barrier is along the path that is lowest by ωB97M-V, which needn't be its own lowest. Rates are Eyring's, with no tunnelling or recrossing. The continuum is that of pure water at 25 °C at every temperature, which is a rough stand-in for a hot or concentrated bath, and its own entropy is counted in the energy. Bringing molecules together costs a gas's entropy here, so a barrier from the separate reactants probably grows too fast with temperature, by roughly 15 kJ/mol in 100 K, and these rates give no reliable activation energy."}, "known_errors": "These calculations missed their check against measurements, in every method. On 31 measured rates of molecules in water, ωB97M-V's barriers are 13 kJ/mol (17%) off on average, which is over a hundredfold in rate. It orders 49 of 53 clearly different pairs of molecules' rates rightly, but its differences are about as far off as the measured ones are large. Against 19 etch rates of Si, Ge and their compounds, each taken as one site's barrier, it's 27 kJ/mol (30%) off, and orders only 16 of 21 clear pairs rightly, so it doesn't predict selectivities. Its 22 activation energies are 30 kJ/mol (51%) too low on average. No molecule tested an oxidation, fluoride's attack on Si, or any bond of Si or Ge but Si–O, and nothing tested HfO₂, ZrO₂, a low-k film or any III–V compound but AlN. For Si–Si and Si–H bonds, ωB97M-V's barriers are 4 kJ/mol (5%) off on average against five etch rates of silicon, in baths with no oxidant. In our own tests, three new searches in place of the one, with an earlier and less thorough way of following them up, moved 102 barriers by 4 kJ/mol (6%) on average, 13 of them by over 10, and by at most 26. Converging and vibrating the structures again in a triple-zeta basis on every atom moved 21 smaller cases' barriers by 1.2 kJ/mol (1.4%) on average, and by at most 4. The forces leave out the grid's response. Adding it, on a finer grid, moved 34 structures' free energies by 0.3 kJ/mol on average (0.4% of a typical barrier), and by at most 3.", "separate_reactants": {"about": "The zero of every level is the cluster alone at 1 mol/L, and the etchant together with its waters at 1 mol/L, each in the continuum. That leaves out the coming together of Cl⁻ and H₃O⁺ from a dilute bath, whose free energy is +22 kJ/mol by ωB97M-V at 1 mol/L, from three waters round each.", "cluster": {"centre": "Si2", "centre's_charge": 0.52, "centre's_neighbours": [{"atoms": "Si2–Si5", "group": "SiH₃, which leaves", "length_ang": 2.355, "bond_order": 0.95, "charge": 0.36}, {"atoms": "Si2–O1", "group": "OH", "length_ang": 1.682, "bond_order": 0.74, "charge": -0.9, "hydrogen_bonds_accepted": 0, "angle_from_the_leaving_atom": 111}, {"atoms": "Si2–Si3", "group": "SiH₃", "length_ang": 2.348, "bond_order": 0.97, "charge": 0.39, "angle_from_the_leaving_atom": 110}, {"atoms": "Si2–Si4", "group": "SiH₃", "length_ang": 2.355, "bond_order": 0.95, "charge": 0.36, "angle_from_the_leaving_atom": 109}], "highest_filled_eV": -9.275, "lowest_empty_eV": 0.667}, "etchant_with_its_waters": {"molecules": "Cl⁻ + H₃O⁺ + 2 H₂O", "highest_filled_eV": -9.665}}, "mechanism": "direct: no adduct of the new group was found to lie on the path", "lowest_path_found": [{"point": "the reactants' complex", "molecules": "Si₄H₁₀O + Cl⁻ + H₃O⁺ + 2 H₂O", "free_energy_at_25_C_kJ_per_mol": {"ωB97M-V": 14.1, "PBE0-D3(BJ)": 9.9, "r²SCAN-D4": 13.7, "LC-ωPBE-D3(BJ)": 12.9, "CCSD(T)": 12.8, "ωB97M-V in C-PCM": 16.6}, "energy_without_thermal_terms_by_ωB97M-V_kJ_per_mol": -40.3, "centre": "Si2", "centre's_charge": 0.48, "centre's_neighbours": [{"atoms": "Si2–Si5", "group": "SiH₃, which leaves", "length_ang": 2.349, "bond_order": 0.98, "charge": 0.39}, {"atoms": "Si2–O1", "group": "OH", "length_ang": 1.689, "bond_order": 0.72, "charge": -0.86, "hydrogen_bonds_accepted": 1, "angle_from_the_leaving_atom": 106}, {"atoms": "Si2–Si3", "group": "SiH₃", "length_ang": 2.353, "bond_order": 0.96, "charge": 0.38, "angle_from_the_leaving_atom": 110}, {"atoms": "Si2–Si4", "group": "SiH₃", "length_ang": 2.355, "bond_order": 0.96, "charge": 0.36, "angle_from_the_leaving_atom": 110}]}, {"point": "saddle 1", "what": "Between the two ends of its descents, Si2–Cl6 forms, Si2–Si5 breaks, H10 moves from O1 to Si5 and H25 moves from O9 to O1.", "unstable_mode_per_cm": "63i", "that_mode_mostly_changes": ["Si2–Si5", "Si5–H10"], "free_energy_at_25_C_kJ_per_mol": {"ωB97M-V": 120.3, "PBE0-D3(BJ)": 122.1, "r²SCAN-D4": 128.2, "LC-ωPBE-D3(BJ)": 131.8, "CCSD(T)": 128.6, "ωB97M-V in C-PCM": 132.5}, "energy_without_thermal_terms_by_ωB97M-V_kJ_per_mol": 69.8, "centre": "Si2", "centre's_charge": 0.8, "centre's_neighbours": [{"atoms": "Si2–Si5", "group": "SiH₃, which leaves", "length_ang": 3.544, "bond_order": 0.1, "charge": -0.24}, {"atoms": "Si2–O1", "group": "OH", "length_ang": 1.681, "bond_order": 0.69, "charge": -0.87, "hydrogen_bonds_accepted": 1, "angle_from_the_leaving_atom": 67}, {"atoms": "Si2–Si3", "group": "SiH₃", "length_ang": 2.35, "bond_order": 0.94, "charge": 0.35, "angle_from_the_leaving_atom": 82}, {"atoms": "Si2–Si4", "group": "SiH₃", "length_ang": 2.35, "bond_order": 0.94, "charge": 0.37, "angle_from_the_leaving_atom": 79}, {"atoms": "Si2–Cl6", "group": "Cl", "length_ang": 2.122, "bond_order": 0.81, "charge": -0.38, "hydrogen_bonds_accepted": 0, "angle_from_the_leaving_atom": 167}], "other_changing_bonds": [{"atoms": "Si5–H10", "length_ang": 2.33, "bond_order": 0.14}]}, {"point": "the products' complex", "molecules": "Si₃H₇OCl + SiH₄ + 3 H₂O", "free_energy_at_25_C_kJ_per_mol": {"ωB97M-V": -56.7, "PBE0-D3(BJ)": -34.3, "r²SCAN-D4": -39.1, "LC-ωPBE-D3(BJ)": -46.8, "CCSD(T)": -56.4, "ωB97M-V in C-PCM": -57.1}, "energy_without_thermal_terms_by_ωB97M-V_kJ_per_mol": -98.6, "centre": "Si2", "centre's_charge": 0.84, "centre's_neighbours": [{"atoms": "Si2–Si5", "group": "SiH₄, which leaves", "length_ang": 4.158, "bond_order": 0, "charge": 0.57}, {"atoms": "Si2–O1", "group": "OH", "length_ang": 1.64, "bond_order": 0.79, "charge": -0.88, "hydrogen_bonds_accepted": 1}, {"atoms": "Si2–Si3", "group": "SiH₃", "length_ang": 2.354, "bond_order": 0.94, "charge": 0.35}, {"atoms": "Si2–Si4", "group": "SiH₃", "length_ang": 2.347, "bond_order": 0.95, "charge": 0.38}, {"atoms": "Si2–Cl6", "group": "Cl", "length_ang": 2.126, "bond_order": 0.8, "charge": -0.4, "hydrogen_bonds_accepted": 0}]}], "barrier": {"at_25_C_kJ_per_mol": {"ωB97M-V": 120.3, "PBE0-D3(BJ)": 122.1, "r²SCAN-D4": 128.2, "LC-ωPBE-D3(BJ)": 131.8, "CCSD(T)": 128.6, "ωB97M-V in C-PCM": 132.5}, "range_over_the_methods_kJ_per_mol": 12.2, "that_range_as_percent_of_ωB97M-V's_barrier": 10, "by_ωB97M-V_it_runs": "from the separate reactants to saddle 1", "its_parts_by_ωB97M-V_kJ_per_mol": {"energy_in_a_vacuum": 47.8, "the_continuum": 22.0, "zero_point_energy": 1.0, "thermal_enthalpy": 3.1, "minus_T_times_entropy": 46.4}, "the_same_rise_by_the_structures'_B3LYP-D4_kJ_per_mol": 134.1}, "rates": [{"celsius": 25, "barrier_by_ωB97M-V_kJ_per_mol": 120.3, "log10_of_the_rate_per_second_with_1_mol_per_L_of_etchant_with_its_parts_together": {"ωB97M-V": -8.3, "PBE0-D3(BJ)": -8.6, "r²SCAN-D4": -9.7, "LC-ωPBE-D3(BJ)": -10.3, "CCSD(T)": -9.7, "ωB97M-V in C-PCM": -10.4}}, {"celsius": 80, "barrier_by_ωB97M-V_kJ_per_mol": 129.5, "log10_of_the_rate_per_second_with_1_mol_per_L_of_etchant_with_its_parts_together": {"ωB97M-V": -6.3, "PBE0-D3(BJ)": -6.6, "r²SCAN-D4": -7.5, "LC-ωPBE-D3(BJ)": -8.0, "CCSD(T)": -7.5, "ωB97M-V in C-PCM": -8.1}}], "net_reaction": {"about": "That bond's reaction with the neutral reagent, between separate molecules in the continuum with no explicit water, each at 1 mol/L but for water, which is pure. Against eight measured equilibria, ωB97M-V's net reactions are 28 kJ/mol (109%) too favourable for the four in which HF replaces a borate's OH, and 6 (47%) off on average for the rest.", "smiles": "Cl + O[Si]([SiH3])([SiH3])[SiH3] >> O[Si]([SiH3])([SiH3])Cl + [SiH4]", "free_energy_at_25_C_kJ_per_mol": {"ωB97M-V": -106.4, "PBE0-D3(BJ)": -89.3, "r²SCAN-D4": -97.9, "LC-ωPBE-D3(BJ)": -92.4, "CCSD(T)": -100.8, "ωB97M-V in C-PCM": -104.5}, "energy_without_thermal_terms_by_ωB97M-V_kJ_per_mol": -104.8}, "other_saddles_or_held_points": {"about": "These are the structures' own B3LYP-D4 energies, with no thermal terms, above the reactants' complex. None is on the paths above.", "list": [{"between": ["the products' complex", "an intermediate with the bond broken and a new group on the centre"], "is_a_saddle": true, "energy_kJ_per_mol": 123.7, "changing_bonds_ang": ["O–H 1.05", "O–H 1.18", "O–H 1.24"]}]}, "starts_in_the_search": 8784, "series": ["Si–SiH₃, with OH or SiH₃ on the centre, in which what changes is the number of SiH₃ groups on the centre", "Si(OH)–SiH₃, with SiH₃ or GeH₃ on the centre, in which what changes is the number of GeH₃ groups on the centre", "M(OH) with three M′H₃ groups, one of which leaves, in which what changes is the elements M and M′", "Si(SiH₃)(OH)R–SiH₃, in which what changes is the group R on the centre", "Si(SiH₃)₂(OH)–SiH₃ with each etchant"], "structures_ang": {"the separate cluster": ["O 1.769 0.957 -0.796", "Si 0.400 0.199 -0.180", "Si 0.738 -2.098 -0.523", "Si 0.139 0.630 2.121", "Si -1.545 0.896 -1.312", "H 1.812 1.925 -0.749", "H 1.955 -2.570 0.191", "H -0.440 -2.839 0.001", "H 0.890 -2.403 -1.970", "H 1.317 0.153 2.893", "H -0.026 2.088 2.373", "H -1.073 -0.075 2.619", "H -1.761 2.358 -1.143", "H -2.724 0.178 -0.758", "H -1.449 0.602 -2.767"], "the reactants' complex": ["O 1.147 0.517 -0.103", "Si 0.627 -0.576 1.074", "Si 2.460 -1.712 2.015", "Si -0.882 -2.136 0.158", "Si -0.454 0.703 2.721", "Cl 2.263 -0.779 -2.570", "O 0.076 1.125 -3.664", "O -2.881 1.499 -0.691", "O -0.467 2.099 -1.373", "H 1.586 0.105 -0.907", "H 3.419 -0.758 2.633", "H 1.965 -2.640 3.068", "H 3.180 -2.506 0.984", "H -0.201 -3.086 -0.760", "H -1.506 -2.914 1.262", "H -1.959 -1.441 -0.597", "H -0.917 -0.202 3.805", "H 0.474 1.711 3.300", "H -1.632 1.415 2.159", "H -0.296 1.764 -2.337", "H 0.478 1.759 -4.280", "H 0.806 0.497 -3.418", "H -3.037 0.551 -0.843", "H -2.975 1.611 0.270", "H 0.153 1.536 -0.795", "H -1.426 1.857 -1.110"], "saddle 1": ["O 0.989 -0.234 -1.247", "Si -0.108 -1.403 -0.740", "Si -1.099 -0.951 1.343", "Si -1.563 -2.074 -2.459", "Si -1.627 1.690 -1.573", "Cl 1.198 -3.024 -0.334", "O 3.003 -0.616 2.427", "O 0.540 2.628 1.350", "O 2.378 1.029 0.551", "H 0.389 0.521 -1.552", "H -0.041 -0.584 2.321", "H -1.773 -2.190 1.817", "H -2.099 0.142 1.273", "H -2.938 -1.588 -2.190", "H -1.597 -3.561 -2.535", "H -1.090 -1.546 -3.764", "H -1.547 2.702 -0.426", "H -1.848 2.690 -2.697", "H -3.070 1.273 -1.353", "H 3.558 -1.341 2.095", "H 2.627 0.372 1.298", "H 2.198 -1.048 2.758", "H 0.149 2.354 2.196", "H -0.198 2.591 0.707", "H 1.916 0.495 -0.178", "H 1.657 1.671 0.912"], "the products' complex": ["O -0.139 -0.586 0.602", "Si -0.952 -1.652 -0.344", "Si -2.680 -0.636 -1.578", "Si 0.639 -2.903 -1.531", "Si 0.632 2.030 -1.452", "Cl -1.953 -3.042 0.915", "O 2.409 -0.219 1.552", "O -1.138 1.322 2.072", "O 1.367 1.918 2.961", "H -0.604 0.136 1.133", "H -3.568 -1.692 -2.129", "H -2.126 0.165 -2.698", "H -3.468 0.251 -0.682", "H -0.058 -3.950 -2.322", "H 1.408 -2.025 -2.450", "H 1.570 -3.550 -0.570", "H -0.758 2.143 -0.950", "H 1.585 2.142 -0.323", "H 0.813 0.730 -2.139", "H 1.505 1.773 3.909", "H 1.549 -0.435 1.122", "H 2.976 0.097 0.833", "H -1.456 2.056 1.524", "H -0.274 1.632 2.451", "H 1.830 1.167 2.512", "H 0.888 3.129 -2.418"]}, "run_times": ["search by a learned potential (OrbMol-v2) plus a model of solvation (26 atoms): 631 s on 32 vCPUs (AMD EPYC).", "convergence of saddles, with the descents to their ends, by B3LYP-D4 in C-PCM water, in PySCF, 3 runs (26 atoms): 519 to 1,408 s each on 8 vCPUs (AMD EPYC).", "relaxation of the lowest candidates by B3LYP-D4 in C-PCM water, in PySCF, 2 runs (26 atoms): 417 to 435 s each on 8 vCPUs (AMD EPYC).", "vibrations by B3LYP-D4 in C-PCM water, in PySCF, 4 runs (15 to 26 atoms): 125 to 932 s each on 16 vCPUs (AMD EPYC).", "search by a learned potential (OrbMol-v2) plus a model of solvation, 3 runs (11 to 15 atoms): 21 to 124 s each on 16 vCPUs (AMD EPYC).", "relaxation of the lowest candidates by B3LYP-D4 in C-PCM water, in PySCF, 5 runs (2 to 15 atoms): 15 to 324 s each on 4 vCPUs (AMD EPYC, Intel Xeon).", "vibrations by B3LYP-D4 in C-PCM water, in PySCF, 4 runs (2 to 12 atoms): 7 to 170 s each on 4 vCPUs (AMD EPYC).", "search by a learned potential (OrbMol-v2) plus a model of solvation, 2 runs (2 to 5 atoms): 9 to 16 s each on 4 vCPUs (AMD EPYC).", "def2-TZVPD single points in PySCF, in four functionals in SMD water, and in ωB97M-V also in C-PCM and a vacuum, 8 runs (2 to 26 atoms): 9 to 722 s each on 4 vCPUs (AMD EPYC)."]}